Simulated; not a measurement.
{"formula": "In", "space_group": "Fm-3m", "property": "surface energy and work function", "of": {"face": "(1 1 0)", "termination": "In, with In at 1.67 Å beneath it as cut"}, "method": {"name": "r²SCAN on a slab", "program": "dft", "known_error": "In our r²SCAN tests, work functions were 0.2 eV too low on average and up to 0.7 (37 faces of 16 crystals), and five elements' mean surface energies within 21% of measurement; compounds' are untested."}, "notes": ["The surface stress is rough: in our test on one face of a metal, it went from 0.8 to 1.9 N/m with the mesh and the thickness.", "The cut breaks 38.1 In–In (3.34 Å) bonds per nm², for the two new faces together.", "The slab is bare and stoichiometric. A learned potential (PET-OMat) chose its cut and starting positions, from which r²SCAN relaxed it. A reconstruction may have been missed, and no other thickness was tried."], "caution": "Some of these results are doubtful; see the notes after them.", "values": {"surface_energy_J_per_m2": 0.4, "work_function_eV": 4.01, "tensile_surface_stress_averaged_over_directions_N_per_m": 0.5, "outer_atoms_move_out_from_slab_middle_A": {"In": -0.19}}, "measured": ["The measured work function is 4.12 eV, on a polycrystal, for the crystal whose published structure has space group I4/mmm (quoted by Tran et al., arXiv:1902.07811, 2019).", "A measured value depends on the face, and on how clean and flat the surface was.", "Measured on In (I4/mmm): mean surface energy 0.6 J/m².", "Measured on In (I4/mmm): mean surface energy 0.63 J/m² (generally measured just below melting point).", "Measured on In (phase not stated): work function 4.12 eV (polycrystal or average over low-index faces).", "Measured on In (I4/mmm): work function 4.1 eV (approximate).", "Measured on In (tetragonal, In type, I4/mmm): work function 4.08 eV."], "structure": {"cell": {"a": 4.717}, "sites": [["In", "4a", 0, 0, 0]], "relaxed_in": "r²SCAN", "starting_structure": "a calculated one from the Alexandria database", "slab": {"atoms": 9, "thickness_A": 15.0, "surface_cell": {"a": 3.34, "b": 4.72, "gamma": 90.0}}}, "ground_state": {"method": "r²SCAN", "program": "dft", "energy_above_hull_meV_per_atom": 0, "magnetic_order": "none"}, "notes_on_the_results": {"notes": ["The atoms of so soft a crystal can stay where the learned potential left them, with forces under the limit, so the outer atoms' moves are unsure.", "Another cut of this face gives 0.39 J/m².", "The remaining notes are on the crystal's structure and ground state.", "The crystal's relaxation began in space group C2/m with 2 atoms in the primitive cell, and ended within 0.03 Å of the higher symmetry of space group Fm-3m."]}, "run_times": {"this_property": ["The learned potential PET-OMat, first guess at the structure, which DFT may not use (1 atom): 9 s on 4 vCPUs (AMD EPYC).", "The learned potential PET-OMat, screening and relaxations of candidate slabs, 3 runs (at most 112 atoms): from 13 s (1 face) to 39 s (7 faces) on 16 vCPUs (AMD EPYC), summing to 79 s.", "r²SCAN relaxation in a fixed cell, 2 runs (121 k-points, cell with vacuum): 12 s (6 atoms, 6 steps) and 14 s (7 atoms, 3 steps) on 4 vCPUs (AMD EPYC).", "r²SCAN relaxation in a fixed cell, 2 runs (cell with vacuum): 10 s (9 atoms, 88 k-points, 4 steps) and 36 s (18 atoms, 44 k-points, 8 steps) on 16 vCPUs (AMD EPYC).", "r²SCAN single point, 6 runs: from 11 s (6 atoms, 289 k-points, cell with vacuum) to 33 s (9 atoms, 204 k-points, cell with vacuum) on 4 vCPUs (AMD EPYC), summing to 2.1 min.", "r²SCAN single point, 2 runs: 12 s (2 atoms, 3,978 k-points) and 26 s (18 atoms, 102 k-points, cell with vacuum) on 16 vCPUs (AMD EPYC).", "Together these used 54 vCPU-minutes.", "These runs were for 4 cuts of its faces together."]}}